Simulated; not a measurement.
{"formula": "YF3", "space_group": "Pnma", "property": "point defect", "of": {"defect": "Tm on Y's site"}, "method": {"name": "HSE06 supercell at one k-point, with the atoms relaxed from where r²SCAN left them after a search in PBEsol, and corrected for its size, with r²SCAN's changes of energy in a larger supercell of 192 atoms, with the 4f electrons of Tm held in the core, as many as Tm³⁺ has", "program": "VASP 6.6.1, with our DFT code for the band gap and the permittivities, and pydefect 0.10.1 for the correction", "known_error": "This sort of defect wasn't checked systematically, but donors' levels deeper than 0.1 eV were 0.3 eV from measured ones on average, and anion vacancies' 0.5 eV; any level at which the 4f shell of Tm gains or loses an electron is missing, and so is any charge that needs one; those tests had no larger supercell and no relaxation in the hybrid."}, "notes": ["Charges from +2 to −2 were calculated, in a supercell of 96 atoms whose images lie 10.3 Å apart. There, at one mean-value k-point, away from Γ, VASP relaxed 33 defect structures with PBEsol, and then, with r²SCAN, the best at each charge that the defect held. A relaxation stops, often at its first step in the second functional, once it is predicted to gain under 4 meV more in the first or 8 meV in the second, and that gain is counted. One that runs out of steps may have up to 50 meV left. The size correction (after Kumagai and Oba) uses a static permittivity of 9.2 to 14.1 by axis.", "An electron that might trap itself beside it wasn't sought.", "The remaining notes are on the crystal's structure and ground state.", "The gap of a halide in r²SCAN is typically 25 to 35% too narrow, by our tests."], "caution": "Some of these results are doubtful; see the notes after them.", "values": {"stable_charges": null, "transition_levels": null}, "structure": {"cell": {"a": 6.378, "b": 6.862, "c": 4.375}, "sites": [["Y", "4c", 0.1311, 0.25, 0.0621], ["F", "4c", 0.4775, 0.25, 0.912], ["F", "8d", 0.1653, 0.5632, 0.8798]], "relaxed_in": "r²SCAN", "starting_structure": "a measured one from the Crystallography Open Database"}, "ground_state": {"method": "r²SCAN", "program": "our DFT code", "energy_above_hull_meV_per_atom": 0, "magnetic_order": "none"}, "notes_on_the_results": {"notes": ["VASP then relaxed the perfect cell and two of the defect's structures in HSE06, on the same lattice. The perfect cell's atoms moved by up to 0.02 Å, which gained 0.03 eV, and the defect's structures were given the same moves beforehand. The valence-band top is the perfect cell's highest level, moved by r²SCAN's step from its k-point to the true top. The gap of 10.25 eV is HSE06's by our DFT code on r²SCAN's structure, less the 0.01 eV by which relaxing narrowed it at the cell's k-point.", "With r²SCAN, VASP also relaxed the states that are stable or nearly so in a larger supercell, of 192 atoms whose images lie 13.7 Å apart, and corrected them likewise. That changed their energies by +0.04 eV at +1 and 0.00 eV at 0. HSE06 wasn't run in that cell, and its energies at those charges are given the same changes.", "Its levels in HSE06 aren't settled, since the study in r²SCAN, with self-interaction taken out, traps a hole on it, and the hybrid binds it less than that study does, and by under 0.6 eV if at all, starting from a structure from that study.", "Counting from the valence-band top, the study from r²SCAN's energies, in HSE06's gap of 10.26 eV on r²SCAN's structure, has (+1/0) at 1.65 eV. That study's energy at a charge of +1 isn't plain r²SCAN's, whose self-interaction tends to spread a carrier. The trapped hole's energy is taken from its orbital, as calculated in the same structure without that carrier. Not all of that study's levels are settled.", "These further numbers aren't settled. By HSE06's own states, at +1 and 0, (+1/0) lies 0.48 eV above the valence-band top."]}, "run_times": {"this_property": ["Our DFT code, r²SCAN single point (16 atoms, 48 k-points): 14 s on 4 vCPUs (Intel Xeon).", "Our DFT code, HSE06 single point with band energies (16 atoms, 45 k-points, bands at 8 k-points): 62 s on 16 vCPUs (AMD EPYC).", "Our DFT code, r²SCAN single point with band energies (16 atoms, 108 k-points, bands at 4 k-points): 7 s on 4 vCPUs (AMD EPYC).", "Our DFT code, r²SCAN DFPT Γ-point phonons, permittivity and Born charges with their ground state (16 atoms, 48 k-points, further k-points of its own for the field's response): 24 s on 16 vCPUs (AMD EPYC).", "pydefect, finite-size charge corrections, 33 runs: 2 to 4 s each on 4 vCPUs (AMD EPYC), summing to 82 s.", "Its runs, timed or not, include those on the perfect crystal, and the semilocal search for the defect's structures."]}}